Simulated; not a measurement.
{"formula": "Ti6CoNi5", "space_group": "C2/m", "property": "Bader charges", "method": {"name": "r²SCAN, with Bader's analysis of the density", "program": "our DFT code", "known_error": "In our tests on over 100 crystals, our DFT code's and VASP's mean charges of an element differed by 0.01 e in the median, and by about 0.3 e at most, in perchlorates, where our DFT code's match a calculation with all the electrons."}, "notes": ["Sites are numbered by element in the order of the structure's list, and are given only where an element's atoms differ by 0.05 e or more.", "A Bader charge is not an oxidation state: in a salt it's usually smaller, and in an alloy it also counts how the atoms share the space.", "Our own script averages the atoms' charges, and gives any maximum of the density on a bond between two like atoms of a non-metal or metalloid to those atoms.", "Electrons between the atoms, as in an electride, count as an atom's unless the density has a maximum there.", "The remaining notes are on the crystal's structure and ground state.", "r²SCAN puts the magnetic metals Cr, Fe and Co too low in energy beside many of their compounds, so one that has been made can seem unstable, most of all where that element is among its competing phases.", "r²SCAN can give a metal moments that are too large, or that the real one lacks, and can choose the wrong order."], "caution": "The crystal's structure or ground state is in some doubt; see the notes after the results.", "values": {"mean_charges_e": {"Ti": 1.28, "Co": -1.19, "Ni": -1.3}, "charges_of_unlike_sites_e": {"Ti1": 1.36, "Ti2": 1.16, "Ti3": 1.32, "Ni1": -1.22, "Ni2": -1.33, "Ni3": -1.3}, "mean_basin_volumes_Å3": {"Ti": 10.2, "Co": 16.7, "Ni": 16.5}}, "structure": {"cell": {"a": 13.745, "b": 4.147, "c": 6.368, "beta": 117.89}, "sites": [["Ti", "4i", 0.1601, 0, 0.9117], ["Ti", "4i", 0.178, 0, 0.4286], ["Ti", "4i", 0.4816, 0, 0.734], ["Co", "2a", 0, 0, 0], ["Ni", "2c", 0, 0, 0.5], ["Ni", "4i", 0.3356, 0, 0.8755], ["Ni", "4i", 0.337, 0, 0.2973]], "relaxed_in": "r²SCAN", "starting_structure": "a calculated one from the Alexandria database"}, "ground_state": {"method": "r²SCAN", "program": "our DFT code", "energy_above_hull_meV_per_atom": 43, "magnetic_order": "ferrimagnetic", "kind_of_order_is_decided_in_this_method": false}, "notes_on_the_results": {"notes": ["The remaining notes are on the crystal's structure and ground state.", "The magnetic order is undecided, since the lowest states are too close to rank with confidence."]}, "run_times": {"this_property": ["Our DFT code, r²SCAN single point with Bader charges (12 atoms, 576 k-points, spin-polarised): 1.9 min on 16 vCPUs (AMD EPYC)."]}}